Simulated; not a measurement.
{"formula": "MnRhO4", "space_group": "P2_1/c", "property": "magnetic moments under pressure", "method": {"name": "r²SCAN+U (U = 1.7 eV on Mn), from cells of slightly less and more volume with the shape and atoms relaxed, at 0 K", "program": "dft", "known_error": "In our tests of r²SCAN on three strongly magnetic metals, the net moment's fall with pressure was within 12% of the measured one in two of them, but three times too small in YFe₂, and in 29 crystals whose d ln m/d ln V was 1 or more, another meta-GGA found no magnetic order in half, and typically differed by a factor of two in the rest."}, "notes": ["The remaining notes are on the crystal's structure and ground state.", "r²SCAN+U can choose the wrong magnetic order, or give one to a crystal that really has none."], "caution": "The crystal's structure or ground state is in some doubt; see the notes after the results.", "structure": {"cell": {"a": 5.375, "b": 4.422, "c": 5.382, "beta": 112.69}, "sites": [["Mn", "2a", 0, 0, 0], ["Rh", "2d", 0.5, 0, 0.5], ["O", "4e", 0.1494, 0.2137, 0.3294], ["O", "4e", 0.3357, 0.6968, 0.6447]], "relaxed_in": "r²SCAN+U (U = 1.7 eV on Mn)", "starting_structure": "a calculated one from the Alexandria database"}, "values": {"log_moment_slope_with_log_volume": 0.82, "hydrostatic_bulk_modulus_GPa": 230}, "ground_state": {"method": "r²SCAN+U", "program": "dft", "energy_above_hull_meV_per_atom": 21, "magnetic_order": "ferrimagnetic", "kind_of_order_is_decided_in_this_method": false}, "notes_on_the_results": {"notes": ["With 2% less and more volume (steps of 0.02 in ln V), and the shape and atoms relaxed, in the same magnetic order, the pressure changes by +4.77 and −4.45 GPa, which is a bulk modulus of 230 GPa. Each 1% of volume changes a by 0.19%, b by 0.60% and c by 0.18%, and the angles too.", "The integral of the spin density's size, which is 0.68 μB per atom, changes by −1.29% when squeezed and by +2.00% when stretched, so d ln m/d ln V is 0.82. The net moment doesn't change.", "The remaining notes are on the crystal's structure and ground state.", "The magnetic order is undecided, since the lowest states are too close to rank with confidence.", "The crystal comes out as a metal with its U, which suits insulators: a U favours moments, and an order of charges or orbitals that would open a gap can be missed.", "The ground state leaves out spin–orbit coupling, which is strong on Rh, and can change or remove the moments, and with them the order and any gap."]}, "run_times": {"this_property": ["r²SCAN+U relaxation in a fixed cell, 9 runs (12 atoms, 756 k-points, spin-polarised): from 41 s (1 step) to 2.0 min (4 steps) on 16 vCPUs (Intel Xeon), summing to 11 min."]}}